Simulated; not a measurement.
{"property": "migration barrier, by several methods", "host": "Y3Al5O12", "host_structure": "garnet", "defect": "interstitial Fe", "charge": 3, "unpaired_electrons": 5, "definition": "The highest point of the lowest path that was found on which the guest can travel without end in at least one direction, counted from the defect's lowest form (a form is a relaxed local minimum), at a fixed charge and spin. As for diffusion in equilibrium, the path needn't pass through that form, though a guest that starts there has to get out of it first. The guest may take a host atom's site while that atom stays beside it (within 3.3 Å for the lowest form, unless the path has a lower one, and about 4.7 Å on the way, or 0.3 Å more in the larger cell). It leaves out the energy to form the defect, and any trapping at others. That path is r²SCAN's, for travel in all three dimensions. A rough first look in r²SCAN tried the charges +3, +2, +1 and 0. This one was taken as the lowest of those over part of the gap. It needn't be the stable one at a given Fermi level.", "in_every_method": "The structures are r²SCAN's, in fixed supercells on the host's r²SCAN lattice, and the other methods' values are at those. A method shares the doubts of those that it builds on. There is no zero-point, thermal or spin–orbit term, and the two functionals have no added dispersion term. The number of unpaired electrons is held. A charged cell has a uniform background, and no correction, which would nearly cancel in a barrier.", "check_against_measurements": "The only measured barriers of interstitials in oxides were of H, Li and He in TiO₂, SnO₂ and In₂O₃. The methods agreed far better with each other than with those. The search can miss a lower form or path, which no later method would mend, and a measured barrier can include trapping or be along a harder direction.", "methods": [{"method": "r²SCAN", "program": "dft", "how": "Plane-wave PAW DFT, on the host's r²SCAN lattice, with the supercell fixed and all atoms free. Forms were relaxed from many starts and joined by climbing-image elastic bands, in r²SCAN at 420 eV, in 80 sites with one mean-value k-point. The search then went on from its low forms and hops in 320 sites with the Γ point. In all it took 387 relaxations and 322 bands in r²SCAN. r²SCAN's barrier is from single points on the deciding structures, at 520 eV with one mean-value k-point. Those runs were made earlier, and aren't among the times below.", "known_error": "It missed 5 measured barriers in oxides by 0.42 eV on average (at worst 1.16 too low).", "barrier_eV": 0.91}, {"method": "HSE06", "program": "dft", "how": "r²SCAN's value, plus the change from r²SCAN to HSE06 in self-consistent single points, in 80 sites at 520 eV with one mean-value k-point.", "known_error": "It missed 5 measured barriers in oxides by 0.44 eV on average (at worst 1.17 too low).", "barrier_eV": 0.9}, {"method": "RPA+ on r²SCAN's orbitals", "program": "dft", "how": "r²SCAN's value, plus the change from r²SCAN to exact exchange with random-phase correlation and a local short-range correction, evaluated once on r²SCAN's orbitals. That is for the whole cell of 80 sites at 500 eV, without the cores' correlation, at the one k-point (½, ½, 0).", "known_error": "It missed 5 measured barriers in oxides by 0.47 eV on average (at worst 1.16 too low). Another k-point moved its change by up to 0.24 eV in a test with a small gap, and by 0.03 or less in four others.", "barrier_eV": 0.93, "each_run_with_its_scf": ["12.5 minutes on 32 vCPUs, with 20 GiB", "14.5 minutes on 32 vCPUs, with 20 GiB"]}, {"method": "RPA+ on HSE06's orbitals", "program": "dft", "how": "HSE06's value, plus the change from HSE06 to exact exchange with random-phase correlation and a local short-range correction, evaluated once on HSE06's orbitals. That is for the whole cell of 80 sites at 500 eV, without the cores' correlation, at the one k-point (½, ½, 0).", "known_error": "It missed 5 measured barriers in oxides by 0.47 eV on average (at worst 1.16 too low). Other k-points moved its change by up to 0.05 eV in five hops in Si and Ge.", "barrier_eV": 0.95, "each_run_with_its_scf": ["17.1 minutes on 32 vCPUs, with 32 GiB", "16.8 minutes on 32 vCPUs, with 32 GiB"]}, {"method": "CCSD(T) embedded in RPA+", "program": "dft", "how": "The value in RPA+ on HSE06's orbitals, plus the change when coupled cluster with singles, doubles and perturbative triples replaces it for a region around the defect, in the same cell and at the same k-point. It keeps about 8 to 11 virtual natural orbitals for each occupied one, with an MP2 correction for more. The rest of the crystal stays in RPA+.", "known_error": "It missed 5 measured barriers in oxides by 0.46 eV on average (at worst 1.13 too low). A larger region or more virtual orbitals moved it by up to 0.03 eV in five simple closed-shell hops.", "why_null": "It wasn't run, since a region of whole shells, with all the nearest neighbours of the atoms that change, would have over about 33 occupied orbitals, the limit that was set for these machines' memory.", "barrier_eV": null}], "structures": {"about": "r²SCAN's places in the smaller cell, in Å, of the atoms near the change, at the minimum and then at the saddle, where like atoms are paired by nearness. The saddle needn't lie beside the minimum, so the arrows needn't show a single hop, and an atom's periodic image may be nearer to the guest than the place that is shown.", "unit_cell_ang": [[12.009, 0.0, 0.0], [0.0, 12.009, 0.0], [0.0, 0.0, 12.009]], "supercell_ang": [[-6.005, 6.005, 6.005], [6.005, -6.005, 6.005], [6.005, 6.005, -6.005]], "atoms": ["Fe 0.00 0.00 0.00 → 0.04 -0.13 -0.08", "Al -0.02 2.26 -1.28 → -0.34 2.44 -0.54", "O -1.72 2.32 -1.31 → -1.83 2.35 -1.33", "O 0.64 1.79 0.41 → 0.70 1.68 0.64", "O -1.76 -0.24 0.11 → -1.74 -0.20 0.11", "O -0.10 4.32 -0.99 → -0.08 4.23 -0.93", "O 0.51 2.81 -2.99 → 0.49 2.86 -3.23", "O 0.65 0.56 -1.75 → 0.60 0.72 -1.66", "O 0.51 -0.66 1.82 → 0.52 -0.70 1.83", "O -1.36 3.71 1.16 → -1.32 3.49 1.01", "O -0.14 -2.42 -0.22 → -0.12 -2.40 -0.21", "Al 1.25 4.21 -2.11 → 1.20 4.04 -2.15", "Al 1.18 -2.07 0.89 → 1.23 -2.08 0.91", "O 2.27 -1.29 -0.26 → 2.25 -1.28 -0.29", "Al -2.05 4.09 -0.60 → -2.19 4.14 -0.66", "O 2.35 3.46 -0.97 → 2.36 3.45 -0.97", "Al -2.06 -2.00 -0.60 → -2.07 -1.99 -0.60", "Y 1.14 4.15 0.95 → 1.32 4.25 0.98", "Al 1.11 1.02 -3.66 → 1.05 1.09 -3.62", "Al 1.12 1.12 2.50 → 1.11 1.13 2.46", "Y 2.72 1.09 -0.62 → 2.67 1.13 -0.64", "O -1.33 -1.56 -2.34 → -1.30 -1.56 -2.32", "Y 1.13 -2.03 -2.16 → 1.14 -2.06 -2.17", "Y -2.06 2.57 -3.65 → -1.97 2.56 -3.63", "Y -2.03 -0.43 2.45 → -2.05 -0.45 2.46"]}, "run_times": ["r²SCAN single point, in the DFT code, 2 runs (81 atoms): 13 to 14 s each on 16 vCPUs (AMD EPYC).", "HSE06 single point, in the DFT code, 2 runs (81 atoms): 68 s each on 16 vCPUs (AMD EPYC).", "RPA+ single point on r²SCAN's orbitals, in the DFT code, 2 runs (81 atoms): 751 to 871 s each on 32 vCPUs (AMD EPYC).", "RPA+ single point on HSE06's orbitals, in the DFT code, 2 runs (81 atoms): 1,006 to 1,030 s each on 32 vCPUs (AMD EPYC)."]}